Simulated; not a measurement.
{"formula": "Hg2VO3(AsO4)", "space_group": "Cm", "property": "relaxed structure and formation energy", "method": {"name": "r²SCAN", "program": "dft", "known_error": "On oxides and halides in our tests, it missed measured formation enthalpies by 0.07 eV per atom and volumes by 1% on average. Its competing phases and elements may have used any of our builds. Put on one zero, their energies agreed within 0.13 meV per atom in nine of ten, but about one magnetic run in fifty ended in another state."}, "notes": ["The values with spin–orbit coupling rest on a further run, with no atom moved. All the others leave it out.", "The hull is built from a list of measured and predicted phases of these elements, in the same method. Most of those were relaxed by a learned potential and then loosely by DFT, which in a few left the potential's cell as it was.", "In our tests the cohesive energies of 22 transition metals missed by 0.4 eV per atom on average, and a compound carries its elements' errors in proportion.", "A label such as O1 counts that element's sites, in the structure's order.", "Our list of phases has no other structure of this formula, so none was compared.", "The gap in r²SCAN is typically 20 to 30% too narrow, by our tests."], "values": {"formation_energy_eV_per_atom": -1.384, "energy_above_hull_meV_per_atom": 14, "cohesive_energy_eV_per_atom": 3.96, "band_gap_eV": 1.96, "gap_is_direct": false, "least_direct_gap_eV": 2.61, "density_g_per_cm3": 6.65, "volume_Å3_per_atom": 14.51, "magnetic_order": "none", "formation_energy_with_spin_orbit_eV_per_atom": -1.376, "band_gap_with_spin_orbit_eV": 1.91, "least_direct_gap_with_spin_orbit_eV": 2.55, "dimensions_of_bonding": 3, "is_polar": true, "nearest_neighbours_Å": {"As–O": 1.68, "V–O": 1.69, "Hg–O": 2.25}, "neighbours": {"Hg": "6 O at 2.25 to 2.51 Å", "V": "4 O (3 at 1.69 and 1 at 1.79 Å) [VO₄ tetrahedron]", "As": "4 O (3 at 1.68 and 1 at 1.72 Å) [AsO₄ tetrahedron]", "O1 and O5": "1 V at 1.69 Å and 2 Hg at 2.25 to 2.51 Å", "O2": "1 As at 1.72 Å and 1 V at 1.79 Å (As–O–V 180°)", "O3 and O4": "1 As at 1.68 Å and 2 Hg at 2.26 to 2.46 Å"}, "shortest_distances_of_other_pairs_Å": {"Hg–V": 3.55, "Hg–Hg": 3.65}, "lowest_mixture_of_other_formulas": [{"formula": "Hg3(AsO4)2", "space_group": "P2_1/c", "share_of_atoms": 0.591, "formation_energy_eV_per_atom": -0.946, "structure_is_from": "the Materials Project"}, {"formula": "HgV2O6", "space_group": "Pbca", "share_of_atoms": 0.409, "formation_energy_eV_per_atom": -2.052, "structure_is_from": "the Materials Project"}], "energy_above_that_mixture_meV_per_atom": 14}, "structure": {"cell": {"a": 7.298, "b": 9.067, "c": 4.953, "beta": 103.08}, "sites": [["Hg", "4b", 0, 0.2012, 0], ["V", "2a", 0.2863, 0, 0.5802], ["As", "2a", 0.7275, 0, 0.4105], ["O", "2a", 0.1193, 0, 0.2813], ["O", "2a", 0.5113, 0, 0.4923], ["O", "2a", 0.8905, 0, 0.71], ["O", "4b", 0.2391, 0.3453, 0.2268], ["O", "4b", 0.2671, 0.1524, 0.7686]], "relaxed_in": "r²SCAN", "before_relaxation": {"source": "a calculated one from the Open Quantum Materials Database", "space_group": "Cm", "cell": {"a": 7.222, "b": 9.015, "c": 4.912, "beta": 101.5}, "sites": [["Hg", "4b", 0, 0.2048, 0], ["V", "2a", 0.2855, 0, 0.5849], ["As", "2a", 0.737, 0, 0.4211], ["O", "2a", 0.1426, 0, 0.2642], ["O", "2a", 0.533, 0, 0.5549], ["O", "2a", 0.9212, 0, 0.6982], ["O", "4b", 0.2421, 0.3426, 0.2294], ["O", "4b", 0.2593, 0.1596, 0.765]]}}, "notes_on_the_results": {"notes": ["DFT reaches this structure both by itself and after a learned potential has taken the relaxation's first steps. No distortion of lower symmetry was looked for, except any that an order of spins or orbitals brings, so the crystal may be unstable against one.", "Through its 6 O, Hg shares edges with 3 Hg, and corners with 3 V and 3 As. Through its 4 O, V shares corners with 6 Hg and 1 As. Through its 4 O, As shares corners with 6 Hg and 1 V.", "The formation energy is relative to solid Hg, bcc V, black As (not its usual form) and O₂ molecules.", "No moments survive from a start with parallel spins.", "The band gap is indirect, from the zone-boundary point k = (0, 0, 0.5) to Γ. The least direct gap lies at a point near k = (0.13, 0, 0.1). Here k is in the reciprocal axes of the conventional cell."]}, "run_times": {"relaxation_and_ground_state": ["The learned potential PET-OMat, first guess at the structure, which DFT may not use (11 atoms): 13 s on 4 vCPUs (AMD EPYC).", "r²SCAN single point, 4 runs (11 atoms): from 14 s (40 k-points) to 48 s (256 k-points) on 4 vCPUs (Intel Xeon), summing to 1.8 min.", "r²SCAN relaxation, 2 runs (11 atoms, 7 steps): 23 s (40 k-points) and 29 s (60 k-points) on 4 vCPUs (Intel Xeon).", "r²SCAN single point with band energies (11 atoms, 60 k-points, bands at 125 k-points): 15 s on 16 vCPUs (Intel Xeon).", "r²SCAN single point with band energies, 2 runs (11 atoms, 60 k-points): 15 s (bands at 30 k-points) and 16 s (bands at 20 k-points) on 4 vCPUs (Intel Xeon).", "r²SCAN+SOC single point with band energies (11 atoms, 40 k-points, bands at 13 k-points): 13 s on 16 vCPUs (Intel Xeon).", "Together these used 21 vCPU-minutes."]}}